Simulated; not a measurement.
{"formula": "C10H10N4O6Zn", "space_group": "P2_1/c", "property": "orbital make-up of the electronic states", "method": {"name": "r²SCAN+rVV10, with Löwdin's projections of the states", "program": "our DFT code", "known_error": "In our tests on 61 crystals, our DFT code and VASP agreed within 0.05 eV on a centre and 1 point on a share nine times in ten, but another choice of orbitals often changes a share by 10 to 60% of itself, and typically moves a centre by 0.1 eV, or by 0.3 for an early metal's d and 0.7 for a metal's p."}, "notes": ["Our DFT code projects the states on free atoms' orbitals, made orthogonal by Löwdin's method, and our own script averages over energy, so counts and shares are approximate.", "A shell's centre is the mean energy of the middle 80% of its filled states, over all its element's atoms, and its marks are the means around their 10% and 90% points. Its count includes its share of the bonds, so a formally empty shell has one too.", "In our tests against measurement (in arXiv:1505.05245 and arXiv:2007.11150), r²SCAN put the d states of Zn and Cd 1.6 to 3.2 eV too high.", "Energies are from the valence-band top, and states are counted down to −12 eV, or −17 for Zn 3d. A shell may have gaps between its marks, so its centre is a mean and needn't be a level. Weight in a distant band can pull a mark far out, and the centre too.", "The shares of the highest filled and the lowest empty state are means over any states that are degenerate with them. Those within 0.3 eV can differ, since a flatter band nearby can outweigh that state.", "The rest of the states lies in shells that aren't named, such as most elements' outer s, or in no orbital, as between the atoms. Most metals' empty p shells aren't projected on, so their neighbours' counts and shares take in part of that weight.", "The remaining notes are on the crystal's structure and ground state.", "In a crystal of molecules, the gap in r²SCAN+rVV10 was typically 35 to 45% narrower than by G₀W₀ in our tests."], "caution": "Some of these results are doubtful; see the notes after them.", "structure": {"cell": {"a": 5.167, "b": 11.639, "c": 9.521, "beta": 103.78}, "sites": [["Zn", "2a", 0, 0, 0], ["C", "4e", 0.0032, 0.2332, 0.0974], ["C", "4e", 0.0562, 0.1498, 0.6157], ["C", "4e", 0.1857, 0.6704, 0.3288], ["C", "4e", 0.2259, 0.103, 0.5394], ["C", "4e", 0.3306, 0.1751, 0.4503], ["O", "4e", 0.2141, 0.5632, 0.3548], ["O", "4e", 0.2982, 0.7265, 0.25], ["O", "4e", 0.3294, 0.5391, 0.6829], ["N", "4e", 0.1164, 0.1694, 0.0125], ["N", "4e", 0.279, 0.2129, 0.9383], ["H", "4e", 0.0335, 0.5989, 0.8135], ["H", "4e", 0.2774, 0.0127, 0.5484], ["H", "4e", 0.3544, 0.6217, 0.6984], ["H", "4e", 0.4608, 0.1454, 0.3837], ["H", "4e", 0.4987, 0.508, 0.669]], "relaxed_in": "r²SCAN+rVV10", "starting_structure": "a measured one from the Crystallography Open Database"}, "values": {"filled_shells": {"Zn 3d": {"electrons_per_atom": 10.0, "centre_eV": -4.03, "lower_mark_eV": -5.4, "upper_mark_eV": -2.1}, "C 2p": {"electrons_per_atom": 2.6, "centre_eV": -5.41, "lower_mark_eV": -10.2, "upper_mark_eV": -1.8}, "O 2p": {"electrons_per_atom": 4.8, "centre_eV": -3.4, "lower_mark_eV": -7.4, "upper_mark_eV": -0.7}, "N 2p": {"electrons_per_atom": 3.3, "centre_eV": -4.28, "lower_mark_eV": -9.5, "upper_mark_eV": -0.6}, "H 1s": {"electrons_per_atom": 0.6, "centre_eV": -6.44, "lower_mark_eV": -9.8, "upper_mark_eV": -3.6}}, "shares_within_0.3_eV_of_the_valence_band_top_percent": {"N 2p": 34, "O 2p": 28, "Zn 3d": 15, "C 2p": 8, "H 1s": 1, "the rest": 13}, "shares_within_0.3_eV_of_the_conduction_band_bottom_percent": {"C 2p": 50, "N 2p": 40, "O 2p": 7, "the rest": 4}, "shares_of_the_highest_filled_state_percent": {"N 2p": 34, "O 2p": 27, "Zn 3d": 15, "C 2p": 8, "H 1s": 1, "the rest": 14}, "shares_of_the_lowest_empty_state_percent": {"C 2p": 48, "N 2p": 46, "O 2p": 1, "H 1s": 1, "the rest": 4}}, "ground_state": {"method": "r²SCAN+rVV10", "program": "our DFT code", "energy_above_hull_meV_per_atom": 236, "magnetic_order": "none"}, "notes_on_the_results": {"notes": ["What a shell has below the lowest energy that is counted, as in the 2s bands of N, O and F, is left out, so its count can be short. That limit may run through a band here, so the marks and centres of C 2p may depend on it.", "The remaining notes are on the crystal's structure and ground state.", "Its volume ends 5% smaller than in the measured structure from which it began. The calculation leaves out thermal and zero-point expansion."]}, "run_times": {"this_property": ["Our DFT code, r²SCAN+rVV10 single point with density of states (62 atoms, 45 k-points, 330-point k-mesh for the density of states): 77 s on 16 vCPUs (AMD EPYC)."]}}